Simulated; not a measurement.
{"step": "OCHC(C)CHO* → CCCHO* + HCO*", "face": "Ir(100)", "about": "Part of a network of reactions for the thermal atomic layer deposition of Ir on itself. The slab was cut from the crystal at rev-vdW-DF2's lattice (a = 3.859 Å), and is 7.7 Å thick, with its lowest 60% of atoms held. In rev-vdW-DF2 its surface energy is 22% above that of the lowest face that was tried, (111). In rev-vdW-DF2's tests of this slab with Cl, CO and an adatom, a finer k-mesh than the energies' moved an energy of adsorption by up to 0.009 eV (0.5%), a wider cell (where the site was the same) by 0.02 eV (0.9%), and more held layers by 0.06 eV (3.3%), where the percentages are of those energies' mean size. This face is as it was cut. A real clean Ir(100) takes on a denser, nearly hexagonal top layer, which many adsorbates undo, and which wasn't calculated.", "method": "Plane-wave PAW DFT in our DFT code. rev-vdW-DF2 made the structures and vibrations, from starts that learned potentials proposed, and r²SCAN+rVV10, optB88-vdW and RPBE are single points on those structures. optB88-vdW is close kin to rev-vdW-DF2, so their agreement shows little, and RPBE has no dispersion, so it binds large fragments too weakly. A star marks what is adsorbed. Each fragment is alone in its cell on a clean face, where a film that grows is crowded and rough. Energies are electronic, with no zero-point energy unless they say so. The slab is Ir80, with its lowest 48 atoms held, in a cell of 1.19 nm² by 25 Å, with a dipole correction. Its k-mesh is 2×2 shifted for structures and 3×3 shifted for energies, which are extrapolated from a Gaussian smearing of 0.2 eV. Each energy had a search for lower electronic states. rev-vdW-DF2's also tested for a magnet, and the other methods have spin only where it found one. Wavenumbers are with the slab held still, so by the reduced mass the stretch of a bond to one of its atoms is too low, by up to about half where that atom is much the lighter. Reactants and products are each at their lowest found, and apart, from runs that aren't among those timed here. Atoms count as bonded within 1.22 times the sum of their covalent radii plus 0.1 Å, and hollows of different stacking aren't told apart.", "search": "The learned potential PET-MAD began 18 scans and 40 guesses with the bonds half made, and refined the lowest, which it also tried at 24 other places. Another learned potential climbed from 32 copies of the lowest tops. DFT tried 1 of the lowest paths, and a lower one may exist. Moves between sites and conformers are taken to be faster than the step. One calculator jumped between all these structures, which is the likely cause of any warning on its trajectory's energy.", "known_errors": ["Against 15 barriers of small molecules on Ru, Rh, Ir and NiAl, derived from measurements (three are those of functionals that match molecular beams, one of them RPBE), the mean absolute error was 0.41 eV (46% of the mean size) in rev-vdW-DF2, 0.50 (55%) in r²SCAN+rVV10, 0.35 (39%) in optB88-vdW and 0.16 (18%) in RPBE. On average rev-vdW-DF2 put the 7 from the gas 0.56 eV (77%) too low, the 5 splittings on the surface 0.29 eV (31%) too low and the 3 recombinations 0.28 eV (22%) too high. In rev-vdW-DF2, 29 differences between them of over 0.2 eV (0.87 on average) were 58% off, and 86% had the right sign. So rev-vdW-DF2 missed our pass mark (0.2 eV and 25%, with differences under 50% off and 85% right in sign). RPBE met it. Trends between faces are barely tested. No measured case had a halogen, a precursor or a large ligand, or was on Mo or a silicide.", "A random 162 steps were searched again on PET-MAD alone, about three times as hard and from another seed. In rev-vdW-DF2 its top was over 0.1 eV lower (about 14% of a typical barrier) in 24, and that much higher in 11. Only 10 of the lower ones were converged saddles that lead to the products, and those were at most 0.5 eV lower.", "As a test of the program alone, VASP made r²SCAN+rVV10 single points on the same structures for 1099 steps of smaller fragments without spin. Its barriers differed from our DFT code's by a mean 0.004 eV (0.6% of their mean size), and by at most 0.03."], "outcome": "The top is a saddle that was converged on DFT's forces, with a negative curvature along its mode. DFT relaxations from its two sides gave the structures before and after it. Those could stop at 0.05 eV/Å, so either may be a shelf and no true minimum.", "top_above_the_reactants_eV": {"rev-vdW-DF2": 0.98, "r²SCAN+rVV10": 0.88, "optB88-vdW": 1.12, "RPBE": 1.27, "range": "0.39 eV, 37% of their mean size (0.24 eV without RPBE)"}, "reaction_energy_eV": {"rev-vdW-DF2": -0.12, "r²SCAN+rVV10": -0.38, "optB88-vdW": 0.04, "RPBE": 0.3, "range": "0.68 eV, 324% of their mean size (0.42 eV without RPBE)", "signs": "differ"}, "rates": {"about": "By transition-state theory, at kT/h over the highest in free energy of the top and the two sides, with no tunnelling, diffusion or count of equivalent paths. Where two fragments meet, a constant is per site, and is to be multiplied by both coverages. The adsorbate's atoms vibrate harmonically on a rigid slab, with imaginary modes and those under 50 cm⁻¹ raised to that, which understates the entropy of what is loosely bound.", "°C": [200, 300, 400], "forward": {"rev-vdW-DF2_zero_point_change_to_the_top_eV": -0.12, "rev-vdW-DF2_prefactor_over_the_top_at_300_°C_per_s": "1.8e+12", "log10_rate_constant_per_s": {"rev-vdW-DF2": [3.1, 4.7, 5.9], "r²SCAN+rVV10": [4.2, 5.6, 6.7], "optB88-vdW": [1.6, 3.5, 4.9], "RPBE": [0.0, 2.2, 3.7], "range": [4.2, 3.4, 3.0], "range_without_RPBE": [2.6, 2.1, 1.8]}}, "backward": {"rev-vdW-DF2_zero_point_change_to_the_top_eV": 0.0, "rev-vdW-DF2_prefactor_over_the_top_at_300_°C_per_s": "6.8e+12", "log10_rate_constant_per_s": {"rev-vdW-DF2": [1.0, 3.1, 4.6], "r²SCAN+rVV10": [-0.6, 1.8, 3.5], "optB88-vdW": [1.3, 3.3, 4.7], "RPBE": [2.4, 4.3, 5.6], "range": [3.0, 2.5, 2.1], "range_without_RPBE": [1.9, 1.5, 1.2]}}}, "in_rev-vdW-DF2": {"apart": {"OCHC(C)CHO*": "C to 4 Ir; O to 1 Ir (×2)", "HCO*": "C to 2 Ir; O to 2 Ir", "CCCHO*": "C to 3 Ir; C to 2 Ir; C to 1 Ir; O to 2 Ir"}, "along_the_path": {"before": {"eV_against_the_top_on_the_structures_mesh": -0.23, "parting_C2–C6_Å": 1.52, "bonded": "C to 4 Ir; C to 2 Ir; C to 1 Ir (×2); O to 1 Ir (×2)"}, "top": {"eV_against_the_top_on_the_structures_mesh": 0.0, "parting_C2–C6_Å": 1.88, "bonded": "C to 3 Ir; C to 2 Ir; C to 1 Ir (×2); O to 1 Ir (×2)"}, "after": {"eV_against_the_top_on_the_structures_mesh": -0.91, "parting_C2–C6_Å": 3.08, "bonded": "C to 2 Ir (×3); C to 1 Ir; O to 1 Ir; O to 2 Ir"}}, "at_the_top": {"bonds_to_the_slab_Å": {"C1–Ir(s)": [2.04, 2.04, 2.49], "C2–Ir(s)": [2.15, 2.16], "C3–Ir(s)": [2.1], "O5–Ir(s)": [2.09], "C6–Ir(s)": [2.01], "O8–Ir(s)": [2.13]}, "own_bonds_Å": {"C1–C2": 1.44, "C2–C3": 1.52, "C3–H4": 1.1, "C3–O5": 1.33, "C2–C6": 1.88, "C6–H7": 1.1, "C6–O8": 1.28}, "bader_charge_e": -1.05, "bader_charges_e": {"C1": -0.3, "C2": -0.26, "C3": 0.61, "H4": 0.09, "O5": -0.96, "C6": 0.67, "H7": 0.1, "O8": -0.99}, "work_function_eV": {"clean": 5.81, "with_it": 5.43}, "d_band_centre_of_the_bonded_atoms_when_clean_eV": -2.02, "largest_move_of_a_slab_atom_Å": 0.17, "wavenumbers_cm-1": "261i 182 215 236 302 350 369 411 420 425 481 529 612 632 776 857 941 1113 1147 1212 1259 1288 2961 2968", "structure_Å": "C1 0.00 0.00 1.19; C2 0.00 -1.38 1.58; C3 1.19 -2.23 2.01; H4 1.82 -1.76 2.77; O5 1.16 -3.56 2.04; C6 -1.56 -2.35 1.98; H7 -1.95 -1.79 2.84; O8 -1.50 -3.62 2.08; Ir(s) 1.47 -1.63 0.02; Ir(s) 1.34 1.08 0.11; Ir(s) -1.38 1.05 0.12; Ir(s) -1.53 -1.66 0.09; Ir(s) 1.35 -4.35 0.11; Ir(s) -1.44 -4.40 0.09"}}, "run_times": ["a search for a fragment's poses with the learned potential PET-MAD (88 atoms): 964 s on 16 vCPUs (AMD EPYC).", "a search for a step's saddles with the learned potential PET-MAD (88 atoms): 989 s on 16 vCPUs (Intel Xeon).", "rev-vdW-DF2 search for a saddle and its ends in our DFT code, with the learned potential PET-MAD choosing the steps (88 atoms): 553 s on 16 vCPUs (AMD EPYC).", "rev-vdW-DF2 relaxation of a slab in our DFT code (80 atoms): 58 s on 16 vCPUs (Intel Xeon).", "rev-vdW-DF2 single point on a slab in our DFT code, with a search for lower electronic states, 3 runs (80 to 88 atoms): 29 to 641 s each on 16 vCPUs (AMD EPYC).", "r²SCAN+rVV10 single point on a slab in our DFT code, with a search for lower electronic states, 2 runs (80 to 88 atoms): 193 to 226 s each on 16 vCPUs (AMD EPYC).", "optB88-vdW single point on a slab in our DFT code, with a search for lower electronic states, 2 runs (80 to 88 atoms): 49 to 163 s each on 16 vCPUs (AMD EPYC, Intel Xeon).", "RPBE single point on a slab in our DFT code, with a search for lower electronic states, 2 runs (80 to 88 atoms): 56 to 62 s each on 16 vCPUs (AMD EPYC, Intel Xeon).", "searches for saddles and their ends with a learned potential, and not DFT (88 atoms): 20 s on one shared H100.", "rev-vdW-DF2 force constants of an adsorbate by finite differences in our DFT code, 2 runs (88 atoms): 506 to 686 s each on 16 vCPUs (AMD EPYC, Intel Xeon)."]}